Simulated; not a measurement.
{"formula": "Ni3Cu", "space_group": "Pm-3m", "property": "dilute substitutional solute", "of": {"solute": "Mo"}, "method": {"name": "r²SCAN supercell, relaxed in a fixed cell and corrected for its strain", "program": "dft", "known_error": "In pure non-magnetic metals, plain r²SCAN missed 22 measured heats of solution by 0.13 eV on average and up to 0.5, 32 changes of volume by 0.6 Å³ and up to 3.8, with transition metals' the worst, and 18 bindings with a vacancy by 0.07 eV and up to 0.2, and all three heats at saturation were 0.3 to 0.7 eV too high; no compound was checked; no magnet was checked in this functional."}, "notes": ["One atom of Mo took the place of one of Cu or Ni in a ferromagnetic supercell of 64 atoms that repeats every 9.9 Å, and the atoms were relaxed in the fixed cell. Each of two unlike sites was calculated.", "No site between the atoms was calculated. Each relaxation kept its starting symmetry, so a lower form with less would have been missed. Zero-point motion and the entropy of vibrations are left out.", "The remaining notes are on the crystal's structure and ground state.", "r²SCAN can give a metal moments that are too large, or that the real one lacks, and can choose the wrong order."], "caution": "The crystal's structure or ground state is in some doubt; see the notes after the results.", "structure": {"cell": {"a": 3.497}, "sites": [["Ni", "3c", 0, 0.5, 0.5], ["Cu", "1a", 0, 0, 0]], "relaxed_in": "r²SCAN", "starting_structure": "an ordered model of a disordered alloy, made by putting other elements into a structure from the Materials Project or the Crystallography Open Database and relaxing it with the learned potential PET-OMat"}, "values": {"replaces": "Cu", "heat_of_solution_from_its_element_eV": -0.45, "chemical_potential_of_the_replaced_atom_for_that_heat_from_its_element_eV": 0.0, "heat_of_solution_at_saturation_eV": -0.23, "change_of_volume_Å3_per_solute_atom": 3.8}, "ground_state": {"method": "r²SCAN", "program": "dft", "energy_above_hull_meV_per_atom": 54, "magnetic_order": "ferromagnetic"}, "notes_on_the_results": {"notes": ["Its heat of solution on Cu is −0.45 eV, counted from bcc Mo (space group Im-3m), so dissolving it gives off heat. That is for the growth of the host that favours the solute most, with a chemical potential, counted from the element at 0 K, of 0.00 eV for Cu, in equilibrium with elemental Ni. It would be 0.48 eV on Ni, in the growth that favours each. At saturation the heat on Cu is −0.23 eV, with chemical potentials, counted from the elements at 0 K, of −0.22 eV for Mo and 0.00 eV for Cu, in equilibrium with solid MoNi₃ from the Materials Project. With little or no cost even then, it may dissolve far beyond the dilute limit, or form a compound that isn't listed. The host lies 54 meV per atom above its competing phases, which set the chemical potentials. Its own atoms' are on average that much higher, and one element's may be several times that, which would shift the heats.", "Relaxing moves the nearest atoms: 12 Ni by 0.02 Å outwards on average. By the cell's stress and the host's bulk modulus, each atom of Mo would swell the crystal by 3.8 Å³, or 36% of a mean atom's volume. The Mo has next to no moment. It changes the crystal's net moment by −1.37 μB.", "The remaining notes are on the crystal's structure and ground state.", "Another structure of this formula, one from Alexandria in space group R-3m, lies 28 meV per atom below the crystal."]}, "run_times": {"this_property": ["Choice of a supercell: 2 s on 16 vCPUs (Intel Xeon).", "r²SCAN single point, 3 runs (4 atoms, 3,456 k-points, spin-polarised): 11 to 12 s each on 4 vCPUs, summing to 35 s.", "r²SCAN single point, 6 runs (64 atoms, spin-polarised): from 34 s (3×3×3 k-mesh) to 4.0 min (6×6×6 k-mesh) on 16 vCPUs (AMD EPYC), summing to 9.6 min.", "r²SCAN relaxation in a fixed cell, 4 runs (64 atoms, 3×3×3 k-mesh, spin-polarised, 4 steps): 45 to 78 s each on 16 vCPUs (AMD EPYC), summing to 4.1 min.", "Together these used 3.7 vCPU-hours.", "Its runs, timed or not, include those on the perfect crystal, but not any shared ones behind its elements' energies and its competing phases."]}}